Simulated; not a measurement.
{"material": "ZrAl₃ on InP(001)", "family": "metallic compounds on III–V and II–VI semiconductors", "design": {"semiconductor": "InP", "face": "(001)", "contact": "ZrAl3"}, "name": "ZrAl₃ on InP(001)", "semiconductor": "InP", "semiconductor_face": "(001)", "contact": "ZrAl3", "contact_structure": "relaxed from COD 2100751", "contact_space_group": "I4/mmm", "spin": "none, so any magnetic order is left out", "terminating_element": null, "segregated_element": null, "method": "Periodic cells of alternating semiconductor and contact, each with two interfaces and its own orientation of the contact, which takes the strain. The learned potential PET-MAD chose each cell's endings and arrangement. Our DFT code then relaxed all but the semiconductor's middle in r²SCAN (PAW, 480 eV). A barrier joins r²SCAN's Fermi level to the bulk's HSE06 band edges through the electrostatic potential in that middle, with spin–orbit coupling in the valence edge. It and the interface energy are means of the cell's two interfaces. The interface energy is against the bulk semiconductor and the strained contact, whose strain energy is the learned potential's, at the chemical potentials given, which are in the middle of any range that is left free, and against the pure element for any added atoms. That with no reservoir has each cell at the potentials that favour it least, of those that the two crystals allow. A relaxation has settled once its forces are under 0.12 eV/Å and the next step promises under 0.03 eV, or once they are under 0.35 eV/Å and two steps have gained under 0.03 eV.", "check_against_measurements": {"summary": "This method failed its comparison with measurements on such contacts. Against 47 published barriers of cleanly laid contacts on III–V crystals, nearly all pure metals and two on an antimony-covered face, it was 0.30 eV off (root mean square), and 0.19 eV too low on average. The difference between two contacts on one crystal was 0.22 eV off, which is worse than the 0.17 eV of predicting none, though the difference between two semiconductors under one metal did beat that. These compounds, the ordered alloys and interface energies are unchecked. So these values are this method's, and aren't known to be a real contact's.", "properties": {}}, "notes": ["every interface is clean and at 0 K; the search lets the outer 3 to 4 Å of each crystal mix, which for a reactive metal can take up most or all of the contact, as that may be only 11 Å thick", "the search is short and can miss the lowest arrangement, and the barriers have no image lowering or band bending", "the k-mesh is shifted to leave out the zone's centre, so states at a band's very edge aren't sampled; a negative barrier means that the Fermi level lies in the band, and its size is rough", "VASP supplied the band edges' small steps from the k-mesh to the true extrema, and the spin–orbit shift"], "caution": "Some of these results are doubtful; see the notes after them.", "electron_barrier_eV": 0.23, "hole_barrier_eV": 1.11, "hse06_band_gap_eV": 1.34, "interface_energy_J_per_m2": 0.64, "interface_energy_with_no_reservoir_J_per_m2": 1.23, "values_are": "means over the cells", "cells_without_a_result": 0, "barrier_standard_error_eV": 0.23, "barrier_standard_error_is": "from these cells' scatter", "chemical_potentials_against_the_elements_eV": {"In": -0.38, "P": -0.38, "Zr": -1.06, "Al": -0.35}, "cells": [{"contact_face": "(001)", "contact_strains_percent": [4.4, 4.3], "area_angstrom2": 69.7, "formula": "Al40In32P36Zr16", "electron_barrier_eV": 0.45, "hole_barrier_eV": 0.88, "interface_energy_J_per_m2": 0.57, "k_mesh": [4, 4, 1], "largest_force_eV_per_angstrom": 0.064, "relaxation_settled": true, "thickest_mixed_layer_angstrom": 0.0, "contact_atoms": 56, "contact_atoms_over_3.6_angstrom_from_the_semiconductors": 40, "structure_from_the_learned_potential": {"lattice_angstrom": [[8.349, 0.0, 0.0], [0.0, 8.349, 0.0], [-0.012, -0.006, 39.895]], "species": ["Al", "Al", "Al", "Al", "Al", "Al", "Al", "Al", "Zr", "Zr", "Zr", "Zr", "Al", "Al", "Al", "Al", "P", "P", "P", "P", "In", "In", "In", "In", "P", "P", "P", "P", "In", "In", "In", "In", "P", "P", "P", "P", "In", "In", "In", "In", "P", "P", "P", "P", "In", "In", "In", "In", "P", "P", "P", "P", "In", "In", "In", "In", "P", "P", "P", "P", "In", "In", "In", "In", "P", "P", "P", "P", "In", "In", "In", "In", "P", "P", "P", "P", "In", "In", "In", "In", "P", "P", "P", "P", "Al", "Al", "Al", "Al", "Zr", "Zr", "Zr", "Zr", "Al", "Al", "Al", "Al", "Al", "Al", "Al", "Al", "Zr", "Zr", "Zr", "Zr", "Al", "Al", "Al", "Al", "Al", "Al", "Al", "Al", "Al", "Al", "Al", "Al", "Al", "Al", "Al", "Al", "Zr", "Zr", "Zr", "Zr"], "cartesian_positions_angstrom": [[8.343, 6.261, -15.78], [4.168, 6.261, -15.779], [4.168, 2.087, -15.779], [8.343, 2.087, -15.779], [2.083, 8.348, -15.743], [2.083, 4.173, -15.743], [6.257, 4.173, -15.743], [6.257, 8.348, -15.743], [4.172, 8.349, -13.749], [8.347, 4.175, -13.749], [8.347, 8.349, -13.749], [4.172, 4.175, -13.749], [2.084, 6.264, -13.718], [2.084, 2.089, -13.718], [6.258, 6.264, -13.718], [6.258, 2.089, -13.718], [4.172, 2.09, -11.984], [4.172, 6.264, -11.984], [8.346, 6.264, -11.984], [8.346, 2.09, -11.984], [6.258, 6.257, -10.348], [2.084, 2.082, -10.349], [6.258, 2.083, -10.349], [2.083, 6.257, -10.349], [2.088, 8.345, -8.869], [6.262, 4.17, -8.869], [2.088, 4.17, -8.87], [6.262, 8.345, -8.869], [4.174, 4.174, -7.383], [4.174, 8.348, -7.383], [-0.0, 4.174, -7.383], [-0.0, 8.348, -7.383], [4.175, 6.26, -5.913], [4.175, 2.085, -5.913], [0.001, 6.26, -5.913], [0.001, 2.085, -5.913], [6.262, 2.087, -4.428], [6.262, 6.262, -4.428], [2.087, 2.087, -4.428], [2.087, 6.262, -4.428], [6.262, 4.174, -2.952], [6.262, 0.0, -2.952], [2.087, 4.174, -2.952], [2.087, 0.0, -2.952], [0.0, 8.349, -1.476], [0.0, 4.174, -1.476], [4.174, 8.349, -1.476], [4.174, 4.174, -1.476], [0.0, 2.087, 0.0], [0.0, 6.262, 0.0], [4.174, 2.087, 0.0], [4.174, 6.262, 0.0], [2.087, 6.262, 1.476], [2.087, 2.087, 1.476], [6.262, 6.262, 1.476], [6.262, 2.087, 1.476], [2.087, 0.0, 2.952], [2.087, 4.174, 2.952], [6.262, 0.0, 2.952], [6.262, 4.174, 2.952], [4.174, 4.174, 4.428], [4.174, 8.349, 4.428], [0.0, 4.174, 4.428], [0.0, 0.0, 4.428], [4.175, 6.261, 5.913], [4.175, 2.086, 5.913], [0.0, 6.261, 5.913], [0.0, 2.086, 5.913], [6.261, 2.089, 7.383], [6.261, 6.264, 7.384], [2.087, 2.089, 7.383], [2.087, 6.264, 7.384], [2.087, 0.001, 8.869], [6.262, 4.176, 8.869], [2.087, 4.176, 8.869], [6.262, 0.001, 8.869], [8.349, 4.172, 10.349], [4.174, 4.172, 10.349], [4.174, 8.346, 10.349], [8.349, 8.346, 10.349], [4.16, 2.086, 11.979], [8.335, 2.086, 11.979], [4.16, 6.26, 11.979], [8.335, 6.261, 11.979], [4.158, 4.168, 13.722], [8.332, 4.168, 13.722], [4.158, 8.342, 13.722], [8.332, 8.342, 13.722], [6.246, 2.079, 13.749], [2.071, 2.079, 13.749], [6.246, 6.253, 13.749], [2.071, 6.253, 13.749], [6.242, 4.167, 15.74], [6.242, 8.342, 15.74], [2.067, 4.167, 15.74], [2.067, 8.342, 15.74], [4.156, 2.082, 15.777], [4.156, 6.256, 15.777], [8.33, 2.082, 15.777], [8.33, 6.257, 15.777], [2.072, 6.255, 17.719], [2.072, 2.08, 17.719], [6.246, 6.255, 17.719], [6.246, 2.08, 17.719], [4.159, 4.168, 17.914], [4.159, 8.342, 17.914], [8.333, 4.168, 17.914], [8.333, 8.342, 17.914], [4.157, 6.258, 19.945], [4.157, 2.084, 19.945], [8.332, 6.258, 19.945], [8.332, 2.084, 19.945], [2.069, 4.168, 19.945], [2.069, 8.343, 19.945], [6.244, 4.168, 19.945], [6.244, 8.343, 19.945], [2.07, 6.258, 21.986], [2.07, 2.083, 21.986], [6.245, 6.258, 21.986], [6.245, 2.083, 21.986], [4.157, 4.17, 22.172], [4.157, 8.344, 22.172], [8.331, 4.17, 22.172], [8.331, 8.344, 22.172]]}, "structure_relaxed_in_r2scan": {"lattice_angstrom": [[8.349, 0.0, 0.0], [0.0, 8.349, 0.0], [-0.013, -0.008, 40.014]], "species": ["Al", "Al", "Al", "Al", "Al", "Al", "Al", "Al", "Zr", "Zr", "Zr", "Zr", "Al", "Al", "Al", "Al", "P", "P", "P", "P", "In", "In", "In", "In", "P", "P", "P", "P", "In", "In", "In", "In", "P", "P", "P", "P", "In", "In", "In", "In", "P", "P", "P", "P", "In", "In", "In", "In", "P", "P", "P", "P", "In", "In", "In", "In", "P", "P", "P", "P", "In", "In", "In", "In", "P", "P", "P", "P", "In", "In", "In", "In", "P", "P", "P", "P", "In", "In", "In", "In", "P", "P", "P", "P", "Al", "Al", "Al", "Al", "Zr", "Zr", "Zr", "Zr", "Al", "Al", "Al", "Al", "Al", "Al", "Al", "Al", "Zr", "Zr", "Zr", "Zr", "Al", "Al", "Al", "Al", "Al", "Al", "Al", "Al", "Al", "Al", "Al", "Al", "Al", "Al", "Al", "Al", "Zr", "Zr", "Zr", "Zr"], "cartesian_positions_angstrom": [[8.345, 6.263, -15.799], [4.17, 6.263, -15.799], [4.17, 2.088, -15.799], [8.345, 2.088, -15.799], [2.083, 8.35, -15.781], [2.083, 4.176, -15.781], [6.258, 4.176, -15.781], [6.258, 8.35, -15.781], [4.171, 8.35, -13.77], [8.345, 4.176, -13.77], [8.345, 8.35, -13.77], [4.171, 4.176, -13.77], [2.083, 6.263, -13.78], [2.083, 2.089, -13.78], [6.258, 6.263, -13.78], [6.258, 2.089, -13.78], [4.171, 2.088, -11.986], [4.171, 6.263, -11.986], [8.346, 6.263, -11.986], [8.346, 2.088, -11.986], [6.258, 6.259, -10.342], [2.084, 2.085, -10.342], [6.258, 2.085, -10.342], [2.084, 6.259, -10.342], [2.086, 8.347, -8.857], [6.261, 4.172, -8.857], [2.086, 4.172, -8.857], [6.261, 8.347, -8.857], [4.174, 4.173, -7.379], [4.174, 8.348, -7.379], [-0.001, 4.173, -7.379], [-0.001, 8.348, -7.379], [4.174, 6.26, -5.9], [4.174, 2.086, -5.9], [-0.0, 6.261, -5.9], [-0.0, 2.086, -5.9], [6.262, 2.087, -4.428], [6.262, 6.262, -4.428], [2.087, 2.087, -4.428], [2.087, 6.262, -4.428], [6.262, 4.174, -2.952], [6.262, 0.0, -2.952], [2.087, 4.174, -2.952], [2.087, 0.0, -2.952], [0.0, 8.349, -1.476], [0.0, 4.174, -1.476], [4.174, 8.349, -1.476], [4.174, 4.174, -1.476], [0.0, 2.087, 0.0], [0.0, 6.262, 0.0], [4.174, 2.087, 0.0], [4.174, 6.262, 0.0], [2.087, 6.262, 1.476], [2.087, 2.087, 1.476], [6.262, 6.262, 1.476], [6.262, 2.087, 1.476], [2.087, 0.0, 2.952], [2.087, 4.174, 2.952], [6.262, 0.0, 2.952], [6.262, 4.174, 2.952], [4.174, 4.174, 4.428], [4.174, 8.349, 4.428], [0.0, 4.174, 4.428], [0.0, 0.0, 4.428], [4.173, 6.262, 5.896], [4.173, 2.087, 5.896], [-0.001, 6.262, 5.896], [-0.001, 2.087, 5.896], [6.26, 2.086, 7.372], [6.26, 6.26, 7.372], [2.086, 2.086, 7.372], [2.086, 6.26, 7.372], [2.084, -0.002, 8.847], [6.259, 4.172, 8.847], [2.084, 4.172, 8.847], [6.259, -0.002, 8.847], [8.346, 4.17, 10.328], [4.171, 4.17, 10.328], [4.171, 8.344, 10.328], [8.346, 8.344, 10.328], [4.162, 2.083, 11.965], [8.336, 2.083, 11.965], [4.162, 6.257, 11.965], [8.336, 6.257, 11.965], [4.16, 4.168, 13.755], [8.335, 4.168, 13.755], [4.16, 8.342, 13.755], [8.335, 8.342, 13.755], [6.248, 2.08, 13.744], [2.073, 2.08, 13.744], [6.248, 6.255, 13.744], [2.073, 6.255, 13.744], [6.246, 4.167, 15.75], [6.246, 8.342, 15.75], [2.072, 4.167, 15.75], [2.072, 8.342, 15.75], [4.159, 2.08, 15.768], [4.159, 6.255, 15.768], [8.334, 2.08, 15.768], [8.334, 6.255, 15.768], [2.071, 6.255, 17.751], [2.071, 2.08, 17.751], [6.246, 6.255, 17.751], [6.246, 2.08, 17.751], [4.159, 4.167, 17.877], [4.159, 8.342, 17.877], [8.333, 4.167, 17.877], [8.333, 8.342, 17.877], [4.158, 6.255, 19.985], [4.158, 2.08, 19.985], [8.332, 6.255, 19.985], [8.332, 2.08, 19.985], [2.071, 4.167, 19.986], [2.071, 8.342, 19.986], [6.245, 4.167, 19.986], [6.245, 8.342, 19.986], [2.071, 6.254, 22.094], [2.071, 2.08, 22.094], [6.245, 6.254, 22.094], [6.245, 2.08, 22.094], [4.158, 4.167, 22.225], [4.158, 8.342, 22.225], [8.332, 4.167, 22.225], [8.332, 8.342, 22.225]]}}, {"contact_face": "(001)", "contact_strains_percent": [4.4, 4.3], "area_angstrom2": 87.1, "formula": "Al50In40P45Zr22", "electron_barrier_eV": 0.0, "hole_barrier_eV": 1.34, "interface_energy_J_per_m2": 0.71, "rough_electron_barriers_at_the_semiconductors_upper_and_lower_faces_from_the_field_in_its_middle_eV": [0.09, -0.09], "k_mesh": [4, 4, 1], "largest_force_eV_per_angstrom": 0.109, "relaxation_settled": true, "thickest_mixed_layer_angstrom": 1.0, "contact_atoms": 72, "contact_atoms_over_3.6_angstrom_from_the_semiconductors": 50, "structure_from_the_learned_potential": {"lattice_angstrom": [[4.174, 8.349, 0.0], [-8.349, 4.174, 0.0], [-5.393, -0.77, 39.767]], "species": ["Al", "Al", "Al", "Al", "Al", "Al", "Al", "Al", "Al", "Al", "Al", "Al", "Zr", "Al", "Zr", "Zr", "Zr", "Al", "Zr", "Al", "P", "P", "P", "P", "Zr", "In", "In", "In", "Zr", "In", "In", "P", "P", "P", "P", "P", "In", "In", "In", "In", "In", "P", "P", "P", "P", "P", "In", "In", "In", "In", "In", "P", "P", "P", "P", "P", "In", "In", "In", "In", "In", "P", "P", "P", "P", "P", "In", "In", "In", "In", "In", "P", "P", "P", "P", "P", "In", "In", "In", "In", "In", "P", "P", "P", "P", "P", "In", "In", "In", "In", "In", "P", "P", "P", "P", "P", "In", "In", "In", "In", "In", "P", "P", "P", "P", "P", "P", "Zr", "Al", "Al", "Zr", "Zr", "Al", "Al", "Al", "Zr", "Zr", "Al", "Al", "Al", "Al", "Al", "Al", "Al", "Al", "Al", "Al", "Zr", "Zr", "Zr", "Zr", "Zr", "Al", "Al", "Al", "Al", "Al", "Al", "Al", "Al", "Al", "Al", "Al", "Al", "Al", "Al", "Al", "Al", "Al", "Al", "Al", "Al", "Zr", "Zr", "Zr", "Zr", "Zr"], "cartesian_positions_angstrom": [[0.387, 2.834, -15.622], [-4.502, 9.748, -15.621], [-4.858, 6.628, -15.611], [0.766, 5.934, -15.605], [-1.662, 9.26, -15.495], [-2.424, 3.318, -15.48], [-5.361, 3.821, -15.484], [1.249, 8.751, -15.474], [-8.324, 4.208, -15.486], [-2.04, 6.302, -15.45], [-6.223, 8.372, -14.17], [-3.549, 5.052, -13.54], [-3.482, 8.155, -13.509], [-0.512, 7.546, -13.493], [2.402, 6.934, -13.488], [-6.52, 5.622, -13.487], [-0.583, 4.412, -13.475], [-2.93, 11.089, -13.48], [-4.135, 2.118, -13.452], [-1.233, 1.469, -13.425], [0.12, 2.501, -11.664], [-4.32, 6.419, -11.635], [0.276, 6.146, -11.63], [-4.308, 10.166, -11.554], [-6.185, 8.238, -11.434], [-5.298, 3.882, -11.329], [-1.587, 9.243, -11.255], [-2.54, 2.312, -10.886], [-8.231, 4.286, -10.718], [-2.058, 6.079, -10.297], [1.974, 6.378, -9.623], [2.186, 8.722, -8.91], [-6.353, 4.366, -8.954], [-2.027, 8.267, -8.931], [-2.15, 3.984, -8.904], [-6.277, 8.191, -8.784], [-0.018, 8.389, -7.374], [-4.246, 4.192, -7.45], [-4.137, 8.326, -7.422], [0.046, -0.002, -7.299], [-0.063, 4.12, -7.393], [-4.187, 2.125, -5.932], [-4.166, 6.248, -5.934], [-4.167, 10.402, -5.926], [-0.0, 2.084, -5.88], [0.005, 6.252, -5.951], [2.087, 6.262, -4.428], [-2.087, 2.087, -4.428], [-2.087, 6.262, -4.428], [-2.087, 10.436, -4.428], [-6.262, 6.262, -4.428], [2.087, 8.349, -2.952], [-2.087, 4.174, -2.952], [-2.087, 8.349, -2.952], [-6.262, 4.174, -2.952], [2.087, 4.174, -2.952], [-4.174, 8.349, -1.476], [0.0, 0.0, -1.476], [0.0, 4.174, -1.476], [0.0, 8.349, -1.476], [-4.174, 4.174, -1.476], [-4.174, 10.436, 0.0], [0.0, 2.087, 0.0], [0.0, 6.262, 0.0], [-4.174, 2.087, 0.0], [-4.174, 6.262, 0.0], [-2.087, 6.262, 1.476], [-2.087, 10.436, 1.476], [-6.262, 6.262, 1.476], [2.087, 6.262, 1.476], [-2.087, 2.087, 1.476], [-2.087, 8.349, 2.952], [-6.262, 4.174, 2.952], [2.087, 4.174, 2.952], [2.087, 8.349, 2.952], [-2.087, 4.174, 2.952], [0.0, 4.174, 4.428], [0.0, 8.349, 4.428], [-4.174, 4.174, 4.428], [-4.174, 8.349, 4.428], [0.0, 0.0, 4.428], [-0.022, 6.263, 5.924], [-4.189, 2.077, 5.884], [-4.165, 6.27, 5.942], [-4.188, 10.425, 5.936], [0.042, 2.095, 5.892], [-6.253, 6.307, 7.414], [2.05, 6.278, 7.396], [-2.074, 2.089, 7.278], [-2.085, 6.247, 7.438], [-2.076, 10.398, 7.381], [2.162, 8.412, 8.818], [-6.23, 4.162, 8.827], [-2.179, 4.084, 8.84], [-2.041, 8.345, 8.93], [1.975, 4.221, 8.94], [-4.224, 8.433, 10.317], [-4.102, 12.409, 10.31], [0.118, 8.582, 10.349], [-0.155, 3.802, 10.368], [-4.232, 4.22, 10.418], [-4.235, 6.393, 11.792], [-3.949, 10.406, 11.975], [0.54, 1.824, 11.988], [-0.467, 10.475, 12.052], [1.375, 7.332, 12.224], [-1.475, 4.661, 12.441], [3.45, 8.344, 13.703], [-2.819, 6.415, 13.741], [-5.405, 9.614, 13.779], [-5.883, 6.656, 13.797], [-2.351, 9.445, 13.804], [0.535, 8.901, 13.844], [-0.43, 3.017, 13.896], [-6.181, 3.859, 13.921], [-3.313, 3.449, 13.919], [0.092, 5.978, 13.977], [-4.108, 8.044, 15.758], [-2.005, 1.736, 15.799], [-1.186, 7.661, 15.833], [-4.504, 5.156, 15.852], [-3.71, 10.938, 15.856], [1.29, 4.215, 15.851], [-7.485, 5.494, 15.872], [1.814, 7.185, 15.882], [-0.779, 10.554, 15.911], [-1.642, 4.715, 15.942], [-3.278, 3.431, 17.825], [-5.768, 6.796, 17.796], [0.08, 5.95, 17.806], [-2.442, 9.257, 17.804], [3.403, 8.454, 17.826], [-6.202, 3.856, 18.014], [-0.349, 3.026, 18.026], [-2.858, 6.357, 18.032], [-5.348, 9.701, 18.003], [0.486, 8.864, 18.043], [-0.769, 10.534, 20.045], [-7.443, 5.533, 20.041], [-1.603, 4.698, 20.046], [-4.121, 8.037, 20.042], [1.746, 7.179, 20.044], [-4.535, 5.106, 20.047], [1.332, 4.282, 20.044], [-1.185, 7.606, 20.041], [-3.694, 10.939, 20.043], [-2.013, 1.779, 20.054], [-3.276, 3.438, 22.126], [-5.786, 6.786, 22.09], [0.074, 5.951, 22.083], [-2.444, 9.273, 22.068], [3.415, 8.438, 22.079], [-6.239, 3.843, 22.266], [-0.31, 3.034, 22.262], [-2.872, 6.398, 22.253], [-5.354, 9.696, 22.325], [0.499, 8.825, 22.251]]}, "structure_relaxed_in_r2scan": {"lattice_angstrom": [[4.174, 8.349, 0.0], [-8.349, 4.174, 0.0], [-5.395, -0.753, 39.757]], "species": ["Al", "Al", "Al", "Al", "Al", "Al", "Al", "Al", "Al", "Al", "Al", "Al", "Zr", "Al", "Zr", "Zr", "Zr", "Al", "Zr", "Al", "P", "P", "P", "P", "Zr", "In", "In", "In", "Zr", "In", "In", "P", "P", "P", "P", "P", "In", "In", "In", "In", "In", "P", "P", "P", "P", "P", "In", "In", "In", "In", "In", "P", "P", "P", "P", "P", "In", "In", "In", "In", "In", "P", "P", "P", "P", "P", "In", "In", "In", "In", "In", "P", "P", "P", "P", "P", "In", "In", "In", "In", "In", "P", "P", "P", "P", "P", "In", "In", "In", "In", "In", "P", "P", "P", "P", "P", "In", "In", "In", "In", "In", "P", "P", "P", "P", "P", "P", "Zr", "Al", "Al", "Zr", "Zr", "Al", "Al", "Al", "Zr", "Zr", "Al", "Al", "Al", "Al", "Al", "Al", "Al", "Al", "Al", "Al", "Zr", "Zr", "Zr", "Zr", "Zr", "Al", "Al", "Al", "Al", "Al", "Al", "Al", "Al", "Al", "Al", "Al", "Al", "Al", "Al", "Al", "Al", "Al", "Al", "Al", "Al", "Zr", "Zr", "Zr", "Zr", "Zr"], "cartesian_positions_angstrom": [[0.36, 2.813, -15.596], [-4.455, 9.762, -15.588], [-4.838, 6.602, -15.594], [0.736, 5.971, -15.567], [-1.652, 9.237, -15.462], [-2.434, 3.337, -15.471], [-5.354, 3.828, -15.472], [1.255, 8.756, -15.438], [-8.309, 4.2, -15.478], [-2.029, 6.306, -15.436], [-6.227, 8.382, -14.213], [-3.555, 5.043, -13.502], [-3.518, 8.13, -13.468], [-0.49, 7.572, -13.489], [2.458, 6.943, -13.458], [-6.511, 5.667, -13.457], [-0.578, 4.415, -13.456], [-2.884, 11.067, -13.492], [-4.105, 2.16, -13.438], [-1.222, 1.468, -13.407], [0.129, 2.507, -11.649], [-4.376, 6.414, -11.598], [0.249, 6.156, -11.631], [-4.252, 10.158, -11.577], [-6.199, 8.279, -11.475], [-5.321, 3.856, -11.317], [-1.577, 9.186, -11.295], [-2.526, 2.337, -10.901], [-8.316, 4.286, -10.687], [-2.085, 6.068, -10.298], [1.929, 6.381, -9.636], [2.17, 8.709, -8.882], [-6.37, 4.465, -8.972], [-2.031, 8.273, -8.935], [-2.155, 3.975, -8.885], [-6.29, 8.184, -8.812], [-0.033, 8.382, -7.374], [-4.267, 4.196, -7.465], [-4.151, 8.332, -7.446], [0.044, -0.014, -7.306], [-0.054, 4.111, -7.404], [-4.189, 2.124, -5.92], [-4.17, 6.256, -5.925], [-4.169, 10.396, -5.91], [0.001, 2.079, -5.867], [0.004, 6.247, -5.938], [2.087, 6.262, -4.428], [-2.087, 2.087, -4.428], [-2.087, 6.262, -4.428], [-2.087, 10.436, -4.428], [-6.262, 6.262, -4.428], [2.087, 8.349, -2.952], [-2.087, 4.174, -2.952], [-2.087, 8.349, -2.952], [-6.262, 4.174, -2.952], [2.087, 4.174, -2.952], [-4.174, 8.349, -1.476], [0.0, 0.0, -1.476], [0.0, 4.174, -1.476], [0.0, 8.349, -1.476], [-4.174, 4.174, -1.476], [-4.174, 10.436, 0.0], [0.0, 2.087, 0.0], [0.0, 6.262, 0.0], [-4.174, 2.087, 0.0], [-4.174, 6.262, 0.0], [-2.087, 6.262, 1.476], [-2.087, 10.436, 1.476], [-6.262, 6.262, 1.476], [2.087, 6.262, 1.476], [-2.087, 2.087, 1.476], [-2.087, 8.349, 2.952], [-6.262, 4.174, 2.952], [2.087, 4.174, 2.952], [2.087, 8.349, 2.952], [-2.087, 4.174, 2.952], [0.0, 4.174, 4.428], [0.0, 8.349, 4.428], [-4.174, 4.174, 4.428], [-4.174, 8.349, 4.428], [0.0, 0.0, 4.428], [-0.022, 6.26, 5.911], [-4.187, 2.075, 5.873], [-4.17, 6.269, 5.924], [-4.183, 10.424, 5.922], [0.035, 2.097, 5.882], [-6.259, 6.29, 7.412], [2.056, 6.261, 7.394], [-2.078, 2.085, 7.291], [-2.089, 6.236, 7.433], [-2.072, 10.392, 7.384], [2.18, 8.393, 8.803], [-6.229, 4.154, 8.826], [-2.191, 4.085, 8.845], [-2.041, 8.326, 8.916], [1.981, 4.205, 8.93], [-4.215, 8.404, 10.333], [-4.106, 12.422, 10.334], [0.128, 8.552, 10.317], [-0.153, 3.8, 10.364], [-4.237, 4.19, 10.448], [-4.222, 6.36, 11.823], [-3.947, 10.389, 11.954], [0.513, 1.852, 11.969], [-0.45, 10.418, 11.991], [1.375, 7.376, 12.249], [-1.446, 4.663, 12.451], [3.468, 8.366, 13.67], [-2.777, 6.44, 13.75], [-5.42, 9.61, 13.739], [-5.892, 6.671, 13.784], [-2.342, 9.522, 13.767], [0.527, 8.915, 13.874], [-0.442, 3.019, 13.913], [-6.185, 3.906, 14.071], [-3.367, 3.474, 13.844], [0.131, 5.968, 13.966], [-4.102, 8.046, 15.748], [-2.016, 1.758, 15.786], [-1.173, 7.66, 15.809], [-4.492, 5.178, 15.853], [-3.724, 10.947, 15.852], [1.296, 4.224, 15.859], [-7.495, 5.524, 15.881], [1.81, 7.205, 15.869], [-0.769, 10.558, 15.904], [-1.65, 4.726, 15.904], [-3.282, 3.448, 17.831], [-5.775, 6.804, 17.816], [0.072, 5.948, 17.821], [-2.444, 9.264, 17.795], [3.396, 8.458, 17.838], [-6.203, 3.869, 17.991], [-0.352, 3.035, 18.01], [-2.856, 6.367, 17.996], [-5.36, 9.703, 17.982], [0.482, 8.864, 18.015], [-0.759, 10.542, 20.042], [-7.453, 5.541, 20.048], [-1.608, 4.702, 20.049], [-4.117, 8.041, 20.045], [1.746, 7.178, 20.05], [-4.533, 5.111, 20.058], [1.336, 4.287, 20.06], [-1.199, 7.6, 20.046], [-3.704, 10.954, 20.05], [-2.009, 1.796, 20.056], [-3.271, 3.444, 22.178], [-5.796, 6.795, 22.116], [0.085, 5.968, 22.102], [-2.446, 9.27, 22.076], [3.423, 8.442, 22.097], [-6.227, 3.841, 22.257], [-0.32, 3.044, 22.255], [-2.879, 6.388, 22.258], [-5.346, 9.704, 22.312], [0.498, 8.848, 22.239]]}}], "notes_on_the_results": {"notes": ["in cells 1 and 2 the two interfaces together are rich in the semiconductor's anions, as the search could choose among a face's endings and add atoms; a real contact with fewer to draw on could have another barrier", "at electron barriers under 0.09 eV the Fermi level is inside r²SCAN's own conduction band, whose electrons may hold the barrier up", "the search could add or remove atoms at the chemical potentials given, as if from a reservoir, and the interface energy includes what that gained; had the two crystals been their only source, with pure elements left over, the same cells would give 1.23 J/m², or less if those elements reacted in turn"]}, "run_times": ["structure search with the learned potential PET-MAD, 3 runs (124 to 157 atoms): 707 to 978 s each on 16 vCPUs (AMD EPYC).", "r²SCAN relaxation in our DFT code, 2 runs (124 to 157 atoms): 52 to 113 s each on 16 vCPUs (AMD EPYC).", "r²SCAN single point in our DFT code (124 atoms): 290 s on 16 vCPUs (AMD EPYC).", "r²SCAN single point in our DFT code (157 atoms): 228 s on 16 vCPUs (AMD EPYC)."]}